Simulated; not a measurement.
{"material": "amorphous SiO₂/largely crystalline HfO₂ with an oxide layer of 75% Ti and 25% Pm", "family": "dipole layers between amorphous silica and largely crystalline hafnia", "design": {"dopant": "Ti", "codopant": "Pm", "share": 25}, "added_cations_1e14_per_cm2": {"Pm": 1.81, "Ti": 5.44}, "method": "Learned potentials made this structure. NEP89 quenched the two films, and PET-MAD relaxed them, and then, with every mass set to 25 u, melted the middle of the stack at 5000 K, held it at 3200 K for 4.5 ps, cooled it to 1400 K in 9 ps and then to 100 K, and relaxed it. r²SCAN in our DFT code at 500 eV (PAW, Γ point, dipole correction) then relaxed it for up to 12 steps, towards 0.12 eV/Å. Atoms tagged 0 stayed where the potentials put them, and those tagged 2 moved as one body. The undoped stacks' and crystalline oxides' values were calculated beforehand in our DFT code, with the same PAW files. A threshold shift is the vacuum step of a blank, which is the same stack with a layer of HfO₂, less this stack's. The learned potential is poor for open 4f shells, so it melted La in place of Pm, and only the DFT relaxation tells the two apart. There Pm is trivalent, with its 4f electrons held in the core, so their levels are left out of the gap.", "check_against_measurements": "This method missed its check: for six elements, differences between mean shifts were 0.32 V off, where 0.25 was allowed and predicting no change gives 0.44. That supports a large change's direction, and not its size. The other quantities are unchecked. No measured shift was compared for Pm. Measured with Ti alone, in other stacks: about +0.25 V for 1 nm of its oxide (Maeng et al., Applied Physics Letters 96, 082905, 2010).", "limits": "There is no silicon channel, gate metal or fixed charge, and the layer was put at the interface by hand. The potentials have no explicit long-range electrostatics. PET-MAD's energies favour large dipoles more than r²SCAN's do, so it probably exaggerates differences between layers. The slab's free faces can set its gap. The melt's height is fixed by an assumed volume for each oxide, which the added thickness mostly repeats.", "note": "This is one small glass. Its step scatters from glass to glass by 0.6 to 1.2 V, depending on the layer, so only the mean of many is a prediction. A state's shares are as our DFT code divides it among the atoms, and another division would give other shares.", "caution": "Some of these results are doubtful; see the notes after them.", "zero_of_the_shifts": "The blank only adds HfO₂ to HfO₂, which should shift nothing, yet its vacuum step lies 0.26 ± 0.05 V from that of the stack with no layer, for an unknown cause. So the zero of these shifts is unsure by about that much, and those from the blank were mostly more negative than the measured ones. This layer's mean shift is negative from the blank and positive from the stack with no layer, so the calculation doesn't show which way it moves a threshold.", "threshold_shift_of_all_cells_V": {"mean": -0.133, "standard_error": 0.073, "cells": 127, "mean_from_the_stack_with_no_layer": 0.135}, "r2SCAN": {"vacuum_step_hafnia_less_silica_eV": -1.597, "slab_gap_eV": 3.0, "highest_filled_state_shares": {"Si": 0.0, "O": 0.94, "Hf": 0.04, "Ti": 0.01, "Pm": 0.0}, "lowest_empty_state_shares": {"Si": 0.01, "O": 0.22, "Hf": 0.02, "Ti": 0.75, "Pm": 0.0}, "threshold_shift_V": 0.088, "largest_force_left_eV_per_angstrom": 0.11, "dopants": {"Pm": {"effective_coordination_number": 5.45, "oxygen_bond_angstrom": 2.376, "share_of_its_oxygens_on_Si": 0.5, "share_of_its_oxygens_on_Hf": 0.75}, "Ti": {"effective_coordination_number": 4.59, "oxygen_bond_angstrom": 1.882, "share_of_its_oxygens_on_Si": 0.42, "share_of_its_oxygens_on_Hf": 0.58}}, "Si_O_Si_bridges": 37, "oxygens_on_one_Si": 23, "O_O_bonds": 0}, "structure_from_the_learned_potentials": {"cell_angstrom": [10.5, 10.5, 29.0], "elements": "Si O O O O O O Si O Si O O Si O Si Si O O O O O O O Si O Si Si Si O Si O O Si O Si O O O Si Si O O O O O O Si Si O O O O O O Si Si O O O O O Si Si O O O O Si O Si O Si O Hf Hf O Hf Hf Hf O O Hf Hf O O Hf Hf O Hf O O O O O O O Hf O Hf Hf O O O Hf O O O O O O Hf O O Hf O O O Hf O O O Hf O O O Hf O Hf O O O O O O O Hf Hf O Hf Hf O O O O O O Ti Ti O Ti O O Ti O O O O Pm O Ti O O Ti Pm O O O", "tags": "00010101010100010110011010101001110000010110100111100011001011001011111012222121222122121121212221111221221122111111122222211221112121211221211111111111111111111111111", "positions_angstrom": [[4.192, 7.309, 6.247], [10.113, 2.678, 6.923], [5.676, 0.878, 5.125], [7.123, 3.098, 16.258], [7.445, 2.252, 6.631], [1.858, 4.662, 17.683], [2.158, 2.069, 6.402], [10.196, 8.283, 15.095], [2.629, 6.923, 6.02], [3.074, 4.924, 16.443], [1.363, 6.406, 8.348], [2.209, 7.649, 10.541], [7.486, 5.762, 8.582], [6.693, 7.176, 8.468], [5.198, 10.013, 5.944], [8.521, 0.25, 9.746], [8.448, 8.192, 6.381], [7.807, 5.349, 10.111], [10.168, 6.497, 10.511], [10.499, 6.681, 5.98], [5.989, 3.708, 5.257], [3.489, 2.824, 10.638], [1.171, 1.802, 10.689], [3.377, 1.341, 7.197], [9.206, 2.087, 11.621], [1.363, 6.176, 6.72], [8.453, 4.775, 14.018], [5.959, 2.256, 6.007], [5.565, 9.543, 12.508], [1.162, 3.162, 7.083], [6.44, 9.789, 6.965], [7.856, 7.537, 11.611], [1.188, 6.462, 9.962], [9.883, 10.405, 10.534], [8.837, 1.728, 7.228], [5.156, 6.067, 5.888], [8.263, 9.516, 8.784], [6.666, 4.734, 7.627], [5.213, 7.354, 9.085], [6.104, 0.304, 16.921], [4.788, 8.552, 5.341], [4.747, 0.623, 10.552], [4.574, 6.319, 10.159], [4.737, 2.256, 7.107], [7.25, 0.262, 10.813], [1.644, 3.34, 8.639], [6.424, 5.077, 6.033], [5.754, 9.938, 10.937], [5.964, 2.734, 11.587], [6.361, 4.442, 18.184], [8.879, 5.378, 12.58], [8.926, 6.031, 7.898], [8.643, 1.626, 8.835], [3.774, 10.405, 6.613], [4.545, 1.935, 11.482], [8.697, 6.248, 11.194], [4.245, 7.67, 7.845], [7.83, 5.786, 5.533], [5.458, 8.726, 9.958], [1.404, 4.589, 6.397], [0.534, 0.505, 12.84], [10.479, 1.099, 11.454], [8.938, 6.659, 6.388], [8.978, 0.225, 6.616], [10.022, 9.768, 18.007], [2.813, 1.052, 8.695], [2.117, 5.309, 10.727], [2.302, 2.272, 9.674], [7.944, 3.246, 13.696], [3.239, 6.469, 11.132], [3.631, 6.606, 12.685], [8.029, 9.513, 7.173], [0.989, 8.008, 14.127], [9.645, 1.521, 23.448], [4.397, 9.354, 22.347], [0.898, 7.915, 23.872], [6.146, 1.519, 23.449], [7.76, 2.945, 18.474], [9.645, 6.77, 23.447], [2.728, 7.305, 19.128], [2.647, 8.237, 22.055], [7.895, 9.357, 22.35], [2.646, 6.767, 23.444], [9.313, 4.426, 17.981], [0.893, 5.474, 23.814], [0.896, 4.103, 22.346], [9.596, 5.408, 19.771], [7.891, 5.477, 23.82], [1.298, 8.471, 18.256], [3.761, 3.42, 16.3], [7.897, 2.669, 23.874], [9.554, 1.752, 15.262], [6.146, 2.989, 22.059], [10.341, 7.433, 16.472], [7.897, 7.918, 23.875], [4.395, 7.915, 23.873], [7.894, 4.107, 22.348], [0.925, 1.428, 19.931], [5.92, 4.966, 16.261], [6.238, 0.154, 19.809], [7.869, 9.486, 20.037], [2.646, 2.987, 22.053], [4.394, 2.666, 23.873], [3.051, 7.29, 14.525], [7.891, 0.228, 23.823], [9.634, 0.268, 21.863], [4.743, 8.525, 14.844], [4.247, 5.692, 15.286], [0.898, 2.665, 23.872], [2.642, 0.263, 21.862], [0.158, 5.405, 16.736], [7.986, 6.668, 19.553], [4.362, 10.022, 20.231], [3.161, 1.544, 16.907], [7.837, 1.551, 20.007], [5.872, 9.456, 17.843], [0.91, 9.375, 20.14], [0.896, 9.353, 22.346], [9.645, 8.242, 22.059], [6.141, 0.266, 21.863], [0.893, 0.224, 23.816], [4.396, 4.104, 22.346], [2.643, 5.513, 21.861], [7.897, 4.186, 20.216], [4.387, 4.555, 20.226], [6.146, 6.767, 23.448], [6.14, 5.516, 21.861], [4.481, 7.679, 17.683], [0.92, 4.536, 20.241], [9.611, 4.874, 15.127], [4.396, 0.224, 23.818], [1.232, 1.864, 16.772], [6.147, 8.24, 22.059], [3.416, 1.842, 18.872], [9.634, 5.517, 21.862], [6.174, 5.629, 19.801], [9.725, 0.465, 19.741], [9.646, 2.991, 22.059], [2.646, 1.518, 23.446], [2.665, 5.346, 19.555], [4.396, 5.473, 23.817], [0.161, 9.833, 15.472], [1.873, 5.588, 15.468], [4.058, 5.614, 17.666], [4.164, 1.351, 12.959], [6.269, 6.88, 16.848], [7.815, 1.823, 15.114], [10.292, 0.878, 16.681], [5.331, 7.324, 19.422], [1.458, 10.044, 14.016], [2.939, 9.221, 13.274], [8.684, 8.2, 14.659], [4.3, 10.27, 13.991], [6.165, 1.417, 18.134], [9.304, 1.683, 18.017], [4.887, 0.636, 15.927], [2.658, 0.457, 15.009], [8.109, 8.15, 17.895], [2.72, 7.958, 16.6], [2.547, 0.535, 19.789], [7.172, 0.908, 13.585], [0.117, 6.711, 18.664], [7.5, 2.049, 12.272], [6.739, 7.736, 13.583], [7.523, 0.204, 16.188], [7.088, 5.471, 14.617], [2.457, 10.179, 18.059]]}, "structure_after_r2SCAN": {"cell_angstrom": [10.5, 10.5, 29.0], "elements": "Si O O O O O O Si O Si O O Si O Si Si O O O O O O O Si O Si Si Si O Si O O Si O Si O O O Si Si O O O O O O Si Si O O O O O O Si Si O O O O O Si Si O O O O Si O Si O Si O Hf Hf O Hf Hf Hf O O Hf Hf O O Hf Hf O Hf O O O O O O O Hf O Hf Hf O O O Hf O O O O O O Hf O O Hf O O O Hf O O O Hf O O O Hf O Hf O O O O O O O Hf Hf O Hf Hf O O O O O O Ti Ti O Ti O O Ti O O O O Pm O Ti O O Ti Pm O O O", "tags": "00010101010100010110011010101001110000010110100111100011001011001011111012222121222122121121212221111221221122111111122222211221112121211221211111111111111111111111111", "positions_angstrom": [[4.192, 7.309, 6.247], [10.113, 2.678, 6.923], [5.676, 0.878, 5.125], [7.41, 3.322, 16.094], [7.445, 2.252, 6.631], [2.171, 4.849, 17.511], [2.158, 2.069, 6.402], [10.255, 8.422, 14.972], [2.629, 6.923, 6.02], [3.341, 5.091, 16.259], [1.363, 6.406, 8.348], [2.25, 7.733, 10.459], [7.486, 5.762, 8.582], [6.693, 7.176, 8.468], [5.198, 10.013, 5.944], [8.568, 0.248, 9.736], [8.448, 8.192, 6.381], [7.846, 5.387, 10.112], [10.129, 6.775, 10.401], [10.499, 6.681, 5.98], [5.989, 3.708, 5.257], [3.58, 2.872, 10.548], [1.3, 1.796, 10.738], [3.377, 1.341, 7.197], [9.307, 2.103, 11.506], [1.363, 6.176, 6.72], [8.707, 4.901, 13.839], [5.959, 2.256, 6.007], [5.667, 9.591, 12.538], [1.162, 3.162, 7.083], [6.44, 9.789, 6.965], [7.779, 7.514, 11.686], [1.161, 6.585, 9.938], [9.966, 10.408, 10.465], [8.837, 1.728, 7.228], [5.156, 6.067, 5.888], [8.263, 9.516, 8.784], [6.666, 4.734, 7.627], [5.213, 7.354, 9.085], [6.345, 0.588, 16.76], [4.788, 8.552, 5.341], [4.838, 0.63, 10.528], [4.546, 6.281, 10.095], [4.737, 2.256, 7.107], [7.322, 0.259, 10.827], [1.644, 3.34, 8.639], [6.424, 5.077, 6.033], [5.828, 9.933, 10.946], [6.056, 2.81, 11.451], [6.71, 4.763, 17.977], [9.202, 5.464, 12.427], [8.926, 6.031, 7.898], [8.643, 1.626, 8.835], [3.774, 10.405, 6.613], [4.65, 1.993, 11.385], [8.728, 6.356, 11.146], [4.245, 7.67, 7.845], [7.83, 5.786, 5.533], [5.471, 8.706, 9.998], [1.404, 4.589, 6.397], [0.56, 0.492, 12.81], [10.558, 1.088, 11.402], [8.938, 6.659, 6.388], [8.978, 0.225, 6.616], [10.251, 9.927, 17.897], [2.813, 1.052, 8.695], [2.027, 5.406, 10.745], [2.35, 2.294, 9.656], [8.144, 3.391, 13.514], [3.223, 6.516, 11.06], [3.661, 6.691, 12.589], [8.029, 9.513, 7.173], [1.086, 8.099, 14.058], [9.954, 1.787, 23.274], [4.706, 9.62, 22.173], [1.207, 8.181, 23.697], [6.455, 1.785, 23.274], [8.049, 3.197, 18.295], [9.954, 7.036, 23.273], [3.162, 7.583, 18.97], [2.956, 8.504, 21.88], [8.204, 9.623, 22.176], [2.955, 7.033, 23.27], [9.652, 4.587, 17.838], [1.202, 5.74, 23.64], [1.205, 4.37, 22.171], [9.953, 5.624, 19.584], [8.2, 5.743, 23.646], [1.609, 8.676, 18.187], [4.016, 3.59, 16.119], [8.206, 2.935, 23.7], [9.823, 1.878, 15.061], [6.455, 3.256, 21.885], [10.15, 7.471, 16.284], [8.206, 8.184, 23.701], [4.704, 8.181, 23.699], [8.204, 4.373, 22.174], [1.2, 1.61, 19.717], [6.19, 5.192, 16.061], [6.511, 0.426, 19.638], [8.129, 9.742, 19.849], [2.955, 3.253, 21.879], [4.703, 2.932, 23.699], [3.154, 7.413, 14.393], [8.2, 0.494, 23.649], [9.943, 0.534, 21.689], [4.835, 8.679, 14.96], [4.488, 5.878, 15.087], [1.207, 2.932, 23.698], [2.95, 0.529, 21.688], [0.405, 5.571, 16.539], [8.392, 6.907, 19.358], [4.663, 10.259, 20.073], [3.375, 1.732, 16.753], [8.112, 1.816, 19.846], [6.114, 9.734, 17.653], [1.237, 9.588, 20.009], [1.206, 9.62, 22.172], [9.954, 8.508, 21.885], [6.45, 0.533, 21.689], [1.202, 0.491, 23.642], [4.705, 4.371, 22.172], [2.952, 5.779, 21.687], [8.202, 4.45, 20.037], [4.71, 4.887, 20.023], [6.455, 7.033, 23.273], [6.449, 5.782, 21.687], [4.739, 7.94, 17.298], [1.253, 4.759, 20.086], [9.841, 4.949, 14.972], [4.705, 0.49, 23.644], [1.446, 2.027, 16.638], [6.456, 8.506, 21.885], [3.696, 2.062, 18.705], [9.943, 5.783, 21.688], [6.523, 5.904, 19.617], [9.974, 0.686, 19.564], [9.955, 3.257, 21.885], [2.955, 1.784, 23.272], [2.972, 5.615, 19.338], [4.705, 5.739, 23.643], [0.357, 9.91, 15.429], [2.106, 5.717, 15.283], [4.354, 5.857, 17.43], [4.286, 1.444, 12.886], [6.582, 7.154, 16.423], [8.076, 2.026, 14.953], [10.507, 1.029, 16.525], [5.87, 7.586, 18.933], [1.609, 10.115, 13.944], [3.092, 9.302, 13.216], [8.807, 8.57, 14.374], [4.443, 10.416, 13.949], [6.413, 1.699, 17.969], [9.54, 1.871, 17.844], [5.115, 0.873, 15.762], [2.821, 0.56, 14.923], [8.197, 8.402, 17.789], [2.792, 8.075, 16.465], [2.846, 0.756, 19.626], [7.269, 1.091, 13.518], [0.594, 6.847, 18.452], [7.599, 2.156, 12.152], [6.851, 7.871, 13.697], [7.774, 0.446, 16.062], [7.341, 5.637, 14.38], [2.787, 10.375, 17.888]]}, "notes_on_the_results": {"known_limit": "Where our DFT code holds a lanthanide's 4f shell in the core, it uses pslibrary's PAW files with an added f projector. That projector was set by agreement with VASP, so a repeat in VASP isn't wholly independent. "}, "run_times": ["melt and quench of 2 cells with the learned potential PET-MAD, 64 runs (167 atoms): 2,032 to 8,424 s each on 4 vCPUs (AMD EPYC, Intel Xeon).", "r²SCAN relaxation in our DFT code, 128 runs (167 atoms): 123 to 1,285 s each on 16 vCPUs (AMD EPYC, Intel Xeon).", "HSE06 single point in our DFT code, 4 runs (167 atoms): 502 to 1,219 s each on 16 vCPUs (AMD EPYC, Intel Xeon)."]}